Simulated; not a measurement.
{"formula": "Y2MgIrO6", "space_group": "R3", "property": "altermagnetism and spin splitting", "method": {"name": "r²SCAN", "program": "dft", "known_error": "Its classing of a given order agreed with a second analysis for all 137 antiferromagnets in our tests, so it is as sure as the calculated order and structure."}, "notes": ["These values belong to the calculated collinear order, which may well not be the real one, and another order would have others.", "The values leave out spin–orbit coupling.", "The remaining notes are on the crystal's structure and ground state.", "The ground state's two gaps alone don't show whether spin–orbit coupling has inverted the bands.", "The magnetic orders were compared without spin–orbit coupling, which is strong on Ir, and can change which is lowest.", "r²SCAN can choose the wrong magnetic order, or give one to a crystal that really has none."], "caution": "The crystal's structure or ground state is in some doubt; see the notes after the results.", "values": {"is_altermagnet": false, "largest_spin_moment_within_a_sphere_μB": 0.47}, "structure": {"cell": {"a": 5.491, "c": 13.673}, "sites": [["Y", "3a", 0, 0, 0], ["Y", "3a", 0, 0, 0.4973], ["Mg", "3a", 0, 0, 0.2246], ["Ir", "3a", 0, 0, 0.718], ["O", "9b", 0.0675, 0.345, 0.7938], ["O", "9b", 0.0702, 0.7181, 0.2953]], "relaxed_in": "r²SCAN", "starting_structure": "a calculated one from the Alexandria database"}, "ground_state": {"method": "r²SCAN", "program": "dft", "energy_above_hull_meV_per_atom": 95, "magnetic_order": "antiferromagnetic"}, "notes_on_the_results": {"notes": ["In the calculated order, spins are opposed in 2/3 of the Ir–Ir pairs at 5.49 Å and in 1/3 at 5.55 Å. The real crystal's pattern can be another.", "It isn't an altermagnet, since a translation takes one spin's atoms to the other's, which makes the two spins' bands the same at every k-point. None of the orders that were searched is one.", "The remaining notes are on the crystal's structure and ground state.", "Another structure of this formula, one built by analogy with a form of Pr₂MgIrO₆, in space group P2_1/c, lies 63 meV per atom below the crystal.", "In its magnetic order, a distortion strains the crystal by up to 1.3% and shifts atoms by up to 0.04 Å, which is averaged out in the structure that is given.", "Without a U, the gap in r²SCAN of a compound with moments on an open d shell can be several times too narrow."]}}